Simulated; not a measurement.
{"material": "amorphous Zr₆₂N₃₈", "nominal_atomic_percent": {"N": 38.0, "Zr": 62.0}, "how_its_cells_were_made": "The learned potential PET-MAD-S 1.6 cooled 6 melts of about 100 atoms (starting temperature 3600 to 3900 K) at 240 to 770 K/ps, with its pressure corrected to DFT's, to 45% of their starting temperature, and then to 300 K in a few ps. VASP, in r²SCAN at one k-point, without spin, then relaxed each glass's atoms and volume at 0 K. Springs keep nitrogen atoms from pairing while a cell is hot, so a real melt might lose that nitrogen as gas. So fast a quench leaves more disorder than a real glass has, and the composition may really crystallise or unmix.", "cell": "Number 2 of 4. One cell's values scatter about the glass's.", "atoms_in_the_cell": {"N": 38, "Zr": 62}, "structure": {"method": "A learned potential's quench, relaxed in r²SCAN by VASP.", "cubic_cell_side_angstrom": 11.634, "positions_angstrom": {"N": [[6.2, 7.74, 5.26], [3.73, 3.88, 2.02], [0.21, 7.09, 10.84], [8.48, 0.25, 9.08], [1.07, 8.96, 8.51], [1.43, 5.19, 4.35], [4.5, 4.16, 9.13], [4.52, 6.88, 10.75], [4.12, 11.41, 10.26], [6.0, 0.47, 0.99], [4.59, 1.38, 7.35], [1.16, 5.58, 1.4], [10.02, 4.75, 1.49], [5.88, 9.27, 11.3], [8.57, 8.99, 6.32], [4.34, 8.8, 8.25], [11.57, 8.99, 3.05], [10.27, 2.82, 8.1], [3.32, 7.16, 4.91], [9.53, 10.92, 3.79], [2.3, 2.33, 10.46], [0.81, 7.18, 6.53], [8.86, 6.4, 4.76], [6.58, 1.99, 9.96], [2.49, 3.47, 6.58], [8.15, 6.16, 9.41], [6.44, 4.55, 11.58], [0.53, 11.48, 10.17], [6.39, 8.97, 2.34], [3.61, 8.05, 1.77], [8.38, 2.16, 2.51], [8.4, 1.5, 5.93], [7.31, 5.94, 2.1], [3.16, 1.3, 4.15], [6.63, 4.92, 6.84], [10.26, 9.26, 0.13], [3.02, 11.38, 1.87], [10.33, 3.8, 4.87]], "Zr": [[8.37, 9.9, 8.28], [9.74, 8.5, 4.38], [4.43, 1.9, 9.72], [5.71, 4.57, 2.55], [8.44, 3.63, 6.54], [4.25, 11.06, 8.12], [0.15, 3.18, 6.51], [7.99, 6.85, 6.9], [2.38, 5.62, 6.2], [10.76, 5.85, 5.68], [2.47, 1.33, 6.39], [10.0, 11.3, 10.61], [11.09, 7.46, 1.43], [4.17, 6.44, 8.68], [6.65, 7.75, 9.81], [4.56, 8.48, 3.84], [6.89, 2.48, 0.55], [7.37, 7.43, 3.5], [8.79, 2.31, 9.8], [9.94, 0.81, 7.4], [0.05, 10.79, 4.81], [3.93, 9.15, 10.32], [8.82, 4.67, 3.34], [0.97, 11.0, 8.15], [1.3, 1.11, 2.73], [8.25, 11.02, 5.44], [10.54, 10.53, 1.96], [6.61, 11.38, 10.63], [0.2, 2.09, 9.7], [4.8, 3.51, 6.96], [2.03, 3.36, 0.74], [1.08, 7.77, 4.44], [9.89, 1.72, 4.14], [8.33, 5.47, 0.23], [7.56, 11.6, 2.48], [2.28, 3.96, 8.9], [11.39, 5.05, 11.39], [9.71, 7.62, 10.13], [0.62, 9.26, 10.69], [5.48, 7.26, 1.04], [10.91, 8.72, 7.04], [6.75, 4.41, 9.2], [5.09, 0.55, 5.19], [8.06, 9.04, 0.6], [5.97, 9.12, 6.78], [6.86, 1.13, 7.73], [0.11, 4.35, 2.95], [5.29, 5.91, 5.42], [2.97, 10.79, 4.37], [1.92, 9.48, 1.99], [2.26, 0.26, 11.38], [0.95, 6.77, 8.74], [4.43, 4.62, 11.41], [9.99, 2.44, 1.04], [3.03, 3.4, 4.2], [4.36, 1.56, 2.12], [4.91, 10.29, 1.4], [9.94, 4.9, 8.76], [2.94, 6.01, 2.73], [2.64, 8.62, 6.88], [6.9, 2.36, 4.26], [2.36, 6.89, 11.62]]}}, "density": {"method": "The volume that VASP's r²SCAN gave after the learned potential's quench.", "known_error": "Against 31 measured amorphous metals it was 3% high on average, and its root-mean-square error in a change was 9%.", "g_per_cm3": 6.53}, "resistivity": {"method": "Calculated by the Kubo–Greenwood formula, in r²SCAN without spin, by our plane-wave PAW DFT code, at 500 eV on a shifted 3×3×3 mesh. The formula's delta function is broadened to a half-width of 0.1 eV at 1/e of its height. The conductivity is averaged over the axes. The structure is VASP's relaxed one, with no thermal motion, so the temperature enters only by the Fermi function. Spin–orbit coupling, localisation beyond the cell, and a real sample's impurities, voids and surfaces are left out.", "known_error": "It narrowly missed our bar on 93 measured amorphous metals with under 40% of Mn, Fe and Co. It was about 10% low on average, and the root-mean-square error of the logarithm was 26% (32% among films), against 53% for one constant. By a split made afterwards, the 71 that are based on transition metals give 21% against 28%, with 83% of clearly different pairs in the right order, where our bar is 85%. All ten that measure over 300 µΩ cm came out at 0.4 to 0.7 of that. Only one of the 93 held nitrogen, and none was a boride or phosphide of an early transition metal.", "cautions": ["Some of these results are doubtful; see the notes after them."], "at_300_k_microohm_cm": 253.0, "at_other_broadenings_microohm_cm": {"0.05 eV": 268.0, "0.2 eV": 243.0, "0.4 eV": 236.0}, "notes_on_the_results": {"cautions": ["In this cell, Bragg reflections are stronger than in most of our glasses, and such partial order can lower the resistivity.", "In this cell, the program found no broadening at which the conductivity is level at 300 K.", "The ten checked alloys that were calculated at over 200 µΩ cm came out at 0.5 to 1.4 of their measured values, and mostly too low."]}}, "density_of_states": {"method": "Our sums over the same levels, in r²SCAN without spin, by our plane-wave PAW DFT code, each broadened by exp(−x²/s²) with s = 0.15 eV, and counting both spins.", "known_error": "It wasn't checked against measurements. A measured Sommerfeld coefficient is larger than the bare one, by the electrons' coupling to vibrations and spins.", "at_the_fermi_level_per_ev_and_atom": 0.52}, "run_times": ["r²SCAN ground state and Kubo–Greenwood sums in our DFT code (100 atoms): 166 s on 16 vCPUs (AMD EPYC)."]}